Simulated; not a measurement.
{"formula": "AgZnF6", "space_group": "R-3", "property": "magnetic ground state among collinear orders", "method": {"name": "r²SCAN", "program": "dft", "known_error": "On insulators without a U in our tests, it told rightly whether a magnet has a net moment or is an antiferromagnet in 124 of 135, missed measured ordered moments by 0.4 μB on average, and gave an order to 9 of 22 that really have none. Its competing phases and elements may have used one too. Put on one zero, their energies agreed within 0.13 meV per atom in nine of ten, but about one magnetic run in fifty ended in another state."}, "notes": ["The moments are spins alone, and a site's is that within a sphere whose radius is about 0.4 of its atom's shortest bond."], "caution": "Some of these results are doubtful; see the notes after them.", "structure": {"cell": {"a": 5.055, "c": 13.852}, "sites": [["Ag", "3a", 0, 0, 0], ["Zn", "3b", 0, 0, 0.5], ["F", "18f", 0, 0.3606, 0.2494]], "relaxed_in": "r²SCAN", "starting_structure": "a calculated one from the Alexandria database"}, "values": {"magnetic_order": "antiferromagnetic", "kind_of_order_is_decided_in_this_method": true, "net_moment_μB_per_formula_unit": 0.0, "site_moments_μB": {"Ag": [0.4, -0.4], "F": [0.18, -0.18, 0.03, -0.03]}, "list_of_orders": [{"order": "parallel spins (0.5 μB on Ag)", "energy_meV_per_magnetic_atom": 0}, {"order": "spins opposed in 1/3 of the Ag–Ag pairs at 5.10 Å and 1/6 at 5.45 Å", "energy_meV_per_magnetic_atom": 23}, {"order": "the ground state's order (spins opposed in 2/3 of the Ag–Ag pairs at 5.10 Å and 2/3 at 5.45 Å)", "energy_meV_per_magnetic_atom": 42}, {"order": "spins opposed in 2/3 of the Ag–Ag pairs at 5.10 Å and 1/3 at 5.45 Å", "energy_meV_per_magnetic_atom": 48}]}, "ground_state": {"method": "r²SCAN", "program": "dft", "energy_above_hull_meV_per_atom": 2}, "notes_on_the_results": {"notes": ["By their coarse meshes of k-points, the list's energies can be several meV off.", "Spins are opposed in 2/3 of the Ag–Ag pairs at 5.06 Å and in 2/3 at 5.46 Å. The spins form alternating (012) layers, 3.7 Å apart.", "This is the lowest state found from eight collinear starts. The list's distances and energies, per Ag, are from rougher runs with fewer k-points, on the structure to which parallel spins first relaxed. With the two compared states relaxed and with the full k-points, this state lies 3.0 meV per Ag below parallel spins. The list leaves out further states, from +64 up.", "The starting structure's symmetry leaves electrons in a partly filled degenerate level, which this order's lower symmetry splits. Parallel spins weren't found with the same distortion, so the small difference between the two may hold more than a coupling of the spins.", "In its magnetic order, a distortion strains the crystal by up to 2.1% and shifts atoms by up to 0.07 Å, which is averaged out in the structure that is given. Before that averaging, Ag has 6 F (2 at 1.94, 2 at 1.95 and 2 at 2.10 Å).", "Without a U, the gap in r²SCAN of a compound with moments on an open d shell can be several times too narrow."]}}